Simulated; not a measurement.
{"formula": "PbPtCl6", "space_group": "R-3m", "property": "Bader charges", "method": {"name": "r²SCAN+rVV10, with Bader's analysis of the density", "program": "our DFT code", "known_error": "In our tests on over 100 crystals, our DFT code's and VASP's mean charges of an element differed by 0.01 e in the median, and by about 0.3 e at most, in perchlorates, where our DFT code's match a calculation with all the electrons."}, "notes": ["A Bader charge is not an oxidation state: in a salt it's usually smaller, and in an alloy it also counts how the atoms share the space.", "Our own script averages the atoms' charges, and gives any maximum of the density on a bond between two like atoms of a non-metal or metalloid to those atoms.", "The values leave out spin–orbit coupling.", "The remaining notes are on the crystal's structure and ground state.", "In our tests on compounds of Rh, Ir, Pd, Pt or Au with oxygen or a halogen, the gap in r²SCAN+rVV10 was typically 30 to 50% narrower than HSE06's, which may itself be too wide."], "structure": {"cell": {"a": 9.994, "c": 7.368}, "sites": [["Pb", "3a", 0, 0, 0], ["Pt", "3b", 0, 0, 0.5], ["Cl", "18h", 0.1084, 0.8916, 0.6858]], "relaxed_in": "r²SCAN+rVV10", "starting_structure": "a calculated one, made by putting other elements into a structure from the Materials Project or the Crystallography Open Database and relaxing it with the learned potential PET-OMat"}, "values": {"mean_charges_e": {"Pb": 1.38, "Pt": 1.06, "Cl": -0.41}, "mean_basin_volumes_Å3": {"Pb": 25.9, "Pt": 14.1, "Cl": 28.7}}, "ground_state": {"method": "r²SCAN+rVV10", "program": "our DFT code", "energy_above_hull_meV_per_atom": 70, "magnetic_order": "none"}, "notes_on_the_results": {"notes": ["The remaining notes are on the crystal's structure and ground state.", "The crystal lies 70 meV per atom above another structure of this formula, one from Alexandria in space group C2/c."]}, "run_times": {"this_property": ["Our DFT code, r²SCAN+rVV10 single point with Bader charges (8 atoms, 6×6×6 k-mesh): 18 s on 4 vCPUs (Intel Xeon)."]}}